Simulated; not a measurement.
{"material": "Ru(0001) on LaAlO₃(10−10) (rhombohedral perovskite structure)", "family": "metal films on oxides and halides", "design": {"metal": "Ru(0001)", "substrate": "LaAlO3(10-10)"}, "interface": "Ru(0001) on LaAlO₃(10−10) (rhombohedral perovskite structure)", "metal_structure": "hcp", "model": "A clean film on a clean face, at 0 K. It is strained to a common cell with at least six of its atoms to a layer, and never to a smaller one or a multiple of that, even where the two lattices match, so it usually meets the face at many different sites. The work of adhesion is the work to part them, or twice the metal's surface energy if that is less. The contact angle follows from it by the Young–Dupré equation.", "method": "r²SCAN+rVV10 with PAW at 450 eV, in the DFT code. The learned potential PET-MAD searched for the face's reconstruction and the film's placing, and DFT relaxed the lowest that it found, with the ceramic's lower half held and the film's outer layers rigid. There is no dipole correction. Each material's crystal and surface energy, and an insulator's band edges, were calculated once beforehand, and aren't among this design's timed runs.", "check_against_measurements": {"summary": "The work of adhesion was compared with published wetting, mostly read at second hand (Harding 1970, Ogino 1973, Li 1992, Gladkikh 2015, and others). Nearly all is of liquid drops, whose works were divided by 0.78, the median ratio of the liquids' measured tensions to the calculated surface energies. On 46 pairs, changes were 0.73 J/m² off, against 0.84 for predicting none, but changes of substrate alone were no better than predicting none, and Fe, Co and Ni on silica came out about 1 J/m² too low. So the least change is supported only for a change of metal. A single contact angle, fitted to all pairs, does better, at 0.60. Pairs that reacted in the laboratory were left out, though some are allowed here, such as Ti on MgO. The angle was not scored, and the height and the barrier are unchecked. Three pairs that were found later, on Y₂O₃ and BaTiO₃, were missed by 0.4 to 0.6 J/m², and leave those figures nearly as they are. Only 16 of the listed crystals were compared, so the rest are unchecked, as are films of Sb, Bi and compounds.", "properties": {"work of adhesion": {"bar": "missed, with an error in a change of 0.73 J/m² where at most 0.45 was allowed, and 73% of signs right where 80% were needed", "least_change_taken_as_resolved": "0.8 J/m²"}}, "failed": {"a work of adhesion's change between two substrates": "an error in a change of 0.68 J/m², against a bar of 0.45 and 0.60 for predicting no change"}}, "known_limit": "The work to part is the strained film's, while the metal's surface energy is the unstrained one. The contact angle, the cap on the work of adhesion and any interface energy therefore mix the two, and may be biased where the strain changes the film's area by over 5%, as it does in this cell. The size of that bias wasn't calculated.", "work_of_adhesion_J_per_m2": 1.15, "work_to_part_J_per_m2": 1.15, "work_to_part_before_sides_relax_J_per_m2": 1.31, "work_to_part_by_PET_MAD_J_per_m2": 0.72, "given_back_as_sides_relax_J_per_m2": {"film": 0.05, "ceramic": 0.11}, "contact_angle_degrees": 130, "metal_surface_energy_J_per_m2": 3.24, "ceramic_surface_energy_mean_of_both_faces_J_per_m2": 1.86, "first_layer_above_highest_ceramic_atom_angstrom": 2.17, "first_layer_to_nearest_ceramic_atom": {"Ru–O": {"least_angstrom": 2.06, "mean_angstrom": 3.16, "film_atoms": 12, "film_atoms_near_the_least": 2, "near_means_within_angstrom": 0.35}, "Ru–La": {"least_angstrom": 3.14, "mean_angstrom": 3.8, "film_atoms": 12, "film_atoms_near_the_least": 2, "near_means_within_angstrom": 0.35}, "Ru–Al": {"least_angstrom": 3.46, "mean_angstrom": 4.07, "film_atoms": 12, "film_atoms_near_the_least": 4, "near_means_within_angstrom": 0.35}}, "in_the_top_angstrom_of_a_cell_of_the_bare_face": "2 O and 2 La", "area_angstrom2": 70.0, "film_principal_strains": [-0.0071, -0.0664], "angle_as_laid_between_film_shortest_in_plane_bond_and_face_shortest_repeat_degrees": 0.0, "k_mesh": [5, 2, 1], "electron_barrier_with_HSE06_edges_eV": 2.3, "ceramic_HSE06_gap_on_its_mesh_eV": 5.29, "barrier_range_over_the_middle_atoms_eV": 0.26, "barrier_definition": "The bulk's HSE06 conduction edge, lined up on the electrostatic potential at the slab's middle atoms, less the slab's r²SCAN+rVV10 Fermi level. The range is the span of those atoms' line-ups. That span is between single sites of a thin, relaxed slab, and isn't the mean's error. In 173 test designs the innermost atoms alone moved the mean by at most about 0.25 eV.", "bulk_HSE06_and_r2SCAN_edges_seconds_on_16_CPUs": 36, "crystals": ["LaAlO₃ is indexed in R-3c, with a = 5.353 Å, c = 13.077 Å, as DFT relaxed it. It started from the Crystallography Open Database's entry 1521190, which PET-MAD relaxed first."], "structure_relaxed_by_PET_MAD": {"cell_angstrom": [[-2.028, 4.954, 0.0], [-12.102, -4.954, 0.0], [0.0, 0.0, 29.249]], "elements": ["O", "O", "O", "La", "La", "Al", "Al", "O", "O", "O", "O", "O", "O", "La", "La", "Al", "Al", "O", "O", "O", "O", "O", "O", "La", "La", "Al", "Al", "O", "O", "O", "O", "O", "O", "La", "La", "Al", "Al", "O", "O", "O", "O", "O", "O", "La", "La", "Al", "Al", "O", "O", "O", "O", "O", "O", "La", "La", "Al", "Al", "O", "O", "O", "Ru", "Ru", "Ru", "Ru", "Ru", "Ru", "Ru", "Ru", "Ru", "Ru", "Ru", "Ru", "Ru", "Ru", "Ru", "Ru", "Ru", "Ru", "Ru", "Ru", "Ru", "Ru", "Ru", "Ru", "Ru", "Ru", "Ru", "Ru", "Ru", "Ru", "Ru", "Ru", "Ru", "Ru", "Ru", "Ru", "Ru", "Ru", "Ru", "Ru", "Ru", "Ru", "Ru", "Ru", "Ru", "Ru", "Ru", "Ru"], "positions_angstrom": [[-9.143, -3.412, 5.501], [-4.887, 3.45, 5.5], [-2.165, 1.704, 6.619], [-9.204, 1.975, 6.414], [-1.154, -0.43, 6.414], [-4.099, -1.662, 6.667], [-12.167, 0.79, 6.666], [-8.427, -0.256, 6.62], [-12.676, -0.862, 6.94], [-5.618, -0.837, 6.94], [-6.52, 1.701, 7.312], [-11.534, -3.302, 7.31], [-11.018, 1.032, 8.05], [-4.028, 1.285, 8.011], [-10.05, -1.262, 8.011], [-1.026, 2.49, 7.869], [-7.066, -0.016, 7.87], [-3.108, -1.03, 8.05], [-7.554, -1.738, 8.636], [-2.582, 3.373, 8.636], [-1.46, 0.888, 8.992], [-8.498, 0.82, 8.993], [-5.961, 0.223, 9.473], [-11.146, -4.558, 9.594], [-7.12, 2.866, 9.595], [-10.082, 1.654, 9.596], [-2.006, -0.817, 9.596], [-12.173, -1.861, 9.473], [-4.518, 2.408, 10.194], [-9.612, -2.408, 10.194], [-10.578, 0.058, 10.5], [-3.479, -0.03, 10.5], [-2.962, 4.34, 11.164], [-8.007, -0.382, 11.024], [-1.952, 2.091, 11.024], [-5.06, 0.832, 11.074], [-11.102, -1.663, 11.075], [-7.148, -2.694, 11.165], [-11.632, -3.371, 11.647], [-6.634, 1.681, 11.646], [-5.562, -0.731, 12.011], [-12.557, -0.899, 12.009], [-10.029, -1.467, 12.685], [-3.073, -1.211, 12.636], [-11.118, 1.186, 12.64], [-14.105, -0.01, 12.752], [-6.04, -2.453, 12.753], [-4.154, 1.445, 12.681], [-8.564, 0.78, 13.313], [-1.541, 0.859, 13.315], [-2.457, 3.345, 13.688], [-7.494, -1.642, 13.691], [-6.72, 2.75, 14.024], [-12.037, -2.094, 14.29], [-6.029, 0.487, 14.288], [-8.982, -0.782, 13.994], [-2.93, 1.694, 13.991], [-10.944, -4.194, 14.024], [-3.802, 0.719, 15.131], [-10.295, -0.677, 15.125], [-6.323, 1.094, 17.346], [-7.314, 3.517, 17.314], [-8.82, 1.484, 17.318], [-10.34, -0.584, 17.181], [-9.808, 3.961, 17.304], [-11.347, 1.906, 17.316], [-12.881, -0.143, 17.311], [-14.348, -2.21, 17.303], [-13.875, 2.279, 17.349], [-15.38, 0.247, 17.318], [-16.885, -1.826, 17.317], [-17.914, 0.661, 17.186], [-6.171, 2.577, 19.461], [-7.174, 5.046, 19.404], [-8.699, 2.984, 19.432], [-10.207, 0.908, 19.403], [-7.683, 0.503, 19.443], [-11.231, 3.411, 19.399], [-12.727, 1.334, 19.459], [-14.243, -0.73, 19.43], [-11.711, -1.131, 19.404], [-15.26, 1.751, 19.444], [-16.774, -0.308, 19.403], [-15.75, -2.809, 19.4], [-6.312, 1.07, 21.622], [-7.326, 3.547, 21.622], [-8.836, 1.482, 21.622], [-10.346, -0.582, 21.622], [-9.85, 3.96, 21.622], [-11.36, 1.895, 21.622], [-12.87, -0.169, 21.622], [-14.38, -2.233, 21.622], [-13.884, 2.308, 21.622], [-15.394, 0.244, 21.622], [-16.904, -1.82, 21.622], [-17.918, 0.657, 21.622], [-6.146, 2.583, 23.75], [-7.16, 5.06, 23.75], [-8.67, 2.996, 23.75], [-10.18, 0.932, 23.75], [-7.656, 0.519, 23.75], [-11.194, 3.409, 23.75], [-12.705, 1.345, 23.75], [-14.215, -0.72, 23.75], [-11.691, -1.132, 23.75], [-15.229, 1.758, 23.75], [-16.739, -0.307, 23.75], [-15.725, -2.784, 23.75]]}, "structure_relaxed_by_DFT": {"cell_angstrom": [[-2.028, 4.954, 0.0], [-12.102, -4.954, 0.0], [0.0, 0.0, 29.249]], "elements": ["O", "O", "O", "La", "La", "Al", "Al", "O", "O", "O", "O", "O", "O", "La", "La", "Al", "Al", "O", "O", "O", "O", "O", "O", "La", "La", "Al", "Al", "O", "O", "O", "O", "O", "O", "La", "La", "Al", "Al", "O", "O", "O", "O", "O", "O", "La", "La", "Al", "Al", "O", "O", "O", "O", "O", "O", "La", "La", "Al", "Al", "O", "O", "O", "Ru", "Ru", "Ru", "Ru", "Ru", "Ru", "Ru", "Ru", "Ru", "Ru", "Ru", "Ru", "Ru", "Ru", "Ru", "Ru", "Ru", "Ru", "Ru", "Ru", "Ru", "Ru", "Ru", "Ru", "Ru", "Ru", "Ru", "Ru", "Ru", "Ru", "Ru", "Ru", "Ru", "Ru", "Ru", "Ru", "Ru", "Ru", "Ru", "Ru", "Ru", "Ru", "Ru", "Ru", "Ru", "Ru", "Ru", "Ru"], "positions_angstrom": [[-9.143, -3.412, 5.501], [-4.887, 3.45, 5.5], [-2.165, 1.704, 6.619], [-9.204, 1.975, 6.414], [-1.154, -0.43, 6.414], [-4.099, -1.662, 6.667], [-12.167, 0.79, 6.666], [-8.427, -0.256, 6.62], [-12.676, -0.862, 6.94], [-5.618, -0.837, 6.94], [-6.52, 1.701, 7.312], [-11.534, -3.302, 7.31], [-11.018, 1.032, 8.05], [-4.028, 1.285, 8.011], [-10.05, -1.262, 8.011], [-1.026, 2.49, 7.869], [-7.066, -0.016, 7.87], [-3.108, -1.03, 8.05], [-7.554, -1.738, 8.636], [-2.582, 3.373, 8.636], [-1.46, 0.888, 8.992], [-8.498, 0.82, 8.993], [-5.961, 0.223, 9.473], [-11.146, -4.558, 9.594], [-7.12, 2.866, 9.595], [-10.082, 1.654, 9.596], [-2.006, -0.817, 9.596], [-12.173, -1.861, 9.473], [-4.518, 2.408, 10.194], [-9.612, -2.408, 10.194], [-10.58, 0.065, 10.509], [-3.475, -0.034, 10.507], [-2.959, 4.34, 11.165], [-8.016, -0.39, 11.041], [-1.965, 2.089, 11.041], [-5.058, 0.833, 11.072], [-11.102, -1.663, 11.073], [-7.145, -2.691, 11.165], [-11.639, -3.37, 11.647], [-6.637, 1.674, 11.647], [-5.566, -0.733, 12.001], [-12.561, -0.901, 12.002], [-10.016, -1.46, 12.672], [-3.063, -1.198, 12.669], [-11.102, 1.183, 12.674], [-14.099, -0.009, 12.75], [-6.036, -2.446, 12.75], [-4.141, 1.448, 12.67], [-8.577, 0.786, 13.312], [-1.543, 0.856, 13.314], [-2.472, 3.346, 13.678], [-7.498, -1.641, 13.679], [-6.716, 2.754, 14.016], [-12.038, -2.1, 14.259], [-6.034, 0.491, 14.258], [-8.981, -0.781, 13.99], [-2.928, 1.694, 13.988], [-10.94, -4.193, 14.019], [-3.812, 0.726, 15.115], [-10.298, -0.687, 15.107], [-6.339, 1.073, 17.342], [-7.325, 3.505, 17.299], [-8.836, 1.484, 17.3], [-10.354, -0.598, 17.166], [-9.834, 3.949, 17.294], [-11.364, 1.896, 17.307], [-12.895, -0.142, 17.295], [-14.376, -2.218, 17.294], [-13.9, 2.284, 17.343], [-15.39, 0.238, 17.3], [-16.905, -1.829, 17.308], [-17.933, 0.657, 17.173], [-6.177, 2.564, 19.45], [-7.191, 5.039, 19.412], [-8.707, 2.98, 19.382], [-10.222, 0.916, 19.396], [-7.7, 0.498, 19.424], [-11.237, 3.39, 19.394], [-12.739, 1.334, 19.449], [-14.25, -0.737, 19.382], [-11.726, -1.141, 19.412], [-15.273, 1.739, 19.424], [-16.778, -0.327, 19.396], [-15.766, -2.802, 19.394], [-6.319, 1.065, 21.577], [-7.333, 3.542, 21.577], [-8.843, 1.478, 21.577], [-10.353, -0.586, 21.577], [-9.857, 3.955, 21.577], [-11.367, 1.891, 21.577], [-12.877, -0.174, 21.577], [-14.387, -2.238, 21.577], [-13.891, 2.304, 21.577], [-15.401, 0.239, 21.577], [-16.912, -1.825, 21.577], [-17.926, 0.652, 21.577], [-6.154, 2.579, 23.705], [-7.168, 5.056, 23.705], [-8.678, 2.992, 23.705], [-10.188, 0.927, 23.705], [-7.664, 0.514, 23.705], [-11.202, 3.404, 23.705], [-12.712, 1.34, 23.705], [-14.222, -0.724, 23.705], [-11.698, -1.137, 23.705], [-15.236, 1.753, 23.705], [-16.746, -0.311, 23.705], [-15.732, -2.788, 23.705]]}, "run_times": ["search of a film's placings with PET-MAD (108 atoms): 102 s on 16 vCPUs (AMD EPYC).", "r²SCAN+rVV10 relaxation of a slab, 5 runs (48 to 108 atoms): 56 to 283 s each on 16 vCPUs (AMD EPYC, Intel Xeon).", "r²SCAN+rVV10 levels of a slab (108 atoms): 62 s on 16 vCPUs (AMD EPYC)."]}